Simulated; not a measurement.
{"formula": "HfMn6Ge6", "space_group": "P6/mmm", "property": "dilute substitutional solute", "of": {"solute": "Zr"}, "method": {"name": "r²SCAN supercell, relaxed in a fixed cell and corrected for its strain", "program": "dft", "known_error": "In pure non-magnetic metals, plain r²SCAN missed 22 measured heats of solution by 0.13 eV on average and up to 0.5, 32 changes of volume by 0.6 Å³ and up to 3.8, with transition metals' the worst, and 18 bindings with a vacancy by 0.07 eV and up to 0.2, and all three heats at saturation were 0.3 to 0.7 eV too high; no compound was checked; no magnet was checked in this functional."}, "notes": ["One atom of Zr took the place of one of Hf or Ge or Mn in an antiferromagnetic supercell of 104 atoms that repeats every 10.2 Å, and the atoms were relaxed in the fixed cell. Each of five unlike sites was calculated.", "An element's sites are numbered in the order in which the structure lists them.", "The values leave out spin–orbit coupling.", "The remaining notes are on the crystal's structure and ground state.", "r²SCAN can give a metal moments that are too large, or that the real one lacks, and can choose the wrong order."], "values": {"replaces": "Hf", "heat_of_solution_from_its_element_eV": -1.91, "chemical_potential_of_the_replaced_atom_for_that_heat_from_its_element_eV": -1.59, "heat_of_solution_at_saturation_eV": -0.04, "change_of_volume_Å3_per_solute_atom": 1.3}, "structure": {"cell": {"a": 5.092, "c": 8.13}, "sites": [["Hf", "1a", 0, 0, 0], ["Mn", "6i", 0.5, 0, 0.2492], ["Ge", "2c", "1/3", "2/3", 0], ["Ge", "2d", "1/3", "2/3", 0.5], ["Ge", "2e", 0, 0, 0.3387]], "relaxed_in": "r²SCAN", "starting_structure": "a calculated one from the Materials Project"}, "ground_state": {"method": "r²SCAN", "program": "dft", "energy_above_hull_meV_per_atom": 6, "magnetic_order": "antiferromagnetic"}, "notes_on_the_results": {"notes": ["Its heat of solution on Hf is −1.91 eV, counted from ω-Zr (space group P6/mmm, lower in r²SCAN than its usual form), so dissolving it gives off heat. That is for the growth of the host that favours the solute most, with a chemical potential, counted from the element at 0 K, of −1.59 eV for Hf, in equilibrium with elemental Ge, solid Mn₅Ge₃ from the Materials Project and solid HfMnGe from the Materials Project. The heat would be −0.14 eV on Ge3, 0.54 eV on Mn, 0.71 eV on Ge2 and 2.28 eV on Ge1, in the growth that favours each. At saturation the heat on Hf is −0.04 eV, with chemical potentials, counted from the elements at 0 K, of −1.88 eV for Zr and −1.59 eV for Hf, in equilibrium with elemental Ge, solid Mn₅Ge₃ from the Materials Project, solid HfMnGe from the Materials Project and solid ZrGe₂ from the Materials Project. With little or no cost even then, it may dissolve far beyond the dilute limit, or form a compound that isn't listed.", "With the Zr on Hf, relaxing moves the nearest atoms: 8 Ge by under 0.01 Å; 12 Mn by under 0.01 Å. The Zr stays on the site, and as nearest neighbours has 8 Ge at 2.76 to 2.94 Å and 12 Mn at 3.26 Å. By the cell's stress and the host's bulk modulus, each atom of Zr would swell the crystal by 1.3 Å³, or 9% of a mean atom's volume. The Zr has next to no moment.", "On Ge3 the Zr would change the volume by +9.4 Å³, ends 0.56 Å off the site, has a moment of 0.20 μB, and has 7 Ge at 2.56 to 3.03 Å and 6 Mn at 2.90 Å. On Mn it would change the volume by +16.3 Å³, has a moment of 0.27 μB, and has 4 Mn at 2.60 Å and 6 Ge at 2.65 to 2.77 Å. On Ge2 it would change the volume by +8.7 Å³, has a moment of 0.28 μB, and has 6 Mn at 2.63 Å and 3 Ge at 2.88 Å. On Ge1 it would change the volume by +13.0 Å³, has next to no moment, and has 6 Mn at 2.61 Å, 3 Ge at 2.81 Å and 3 Hf at 3.06 Å.", "No site between the atoms was calculated. Each cell was relaxed again after the Zr had been pushed 0.3 Å off its place, so that no symmetry could hold it. That gained no more than 0.02 eV. A lower form may still have been missed. Zero-point motion and the entropy of vibrations are left out."]}, "run_times": {"this_property": ["Choice of a supercell: 2 s on 16 vCPUs (AMD EPYC).", "r²SCAN single point (26 atoms, 576 k-points, spin-polarised): 2.2 min on 4 vCPUs (AMD EPYC 9R45).", "r²SCAN single point, 16 runs (spin-polarised): from 61 s (26 atoms, 576 k-points) to 11 min (104 atoms, 144 k-points) on 16 vCPUs (AMD EPYC), summing to 61 min.", "r²SCAN single point (104 atoms, 144 k-points, spin-polarised): 10 min on 32 vCPUs (Intel Xeon).", "r²SCAN relaxation in a fixed cell, 15 runs (104 atoms, 18 k-points, spin-polarised): from 2.6 min (4 steps) to 14 min (8 steps) on 16 vCPUs (AMD EPYC), summing to 94 min.", "Together these used 47 vCPU-hours.", "Its runs, timed or not, include those on the perfect crystal, but not any shared ones behind its elements' energies and its competing phases."]}}